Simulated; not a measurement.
{"material": "amorphous SiO₂/largely crystalline HfO₂ with an oxide layer of 50% Dy and 50% Y", "family": "dipole layers between amorphous silica and largely crystalline hafnia", "design": {"dopant": "Dy", "codopant": "Y", "share": 50}, "added_cations_1e14_per_cm2": {"Dy": 3.63, "Y": 3.63}, "method": "Learned potentials made this structure. NEP89 quenched the two films, and PET-MAD relaxed them, and then, with every mass set to 25 u, melted the middle of the stack at 5000 K, held it at 3200 K for 4.5 ps, cooled it to 1400 K in 9 ps and then to 100 K, and relaxed it. r²SCAN in our DFT code at 500 eV (PAW, Γ point, dipole correction) then relaxed it for up to 12 steps, towards 0.12 eV/Å. Atoms tagged 0 stayed where the potentials put them, and those tagged 2 moved as one body. The undoped stacks' and crystalline oxides' values were calculated beforehand in our DFT code, with the same PAW files. A threshold shift is the vacuum step of a blank, which is the same stack with a layer of HfO₂, less this stack's. The learned potential is poor for open 4f shells, so it melted Y in place of Dy, and only the DFT relaxation tells the two apart. There Dy is trivalent, with its 4f electrons held in the core, so their levels are left out of the gap.", "check_against_measurements": "This method missed its check: for six elements, differences between mean shifts were 0.32 V off, where 0.25 was allowed and predicting no change gives 0.44. That supports a large change's direction, and not its size. The other quantities are unchecked. Measured with Dy alone, in other stacks: about −0.25 V from a 1 nm cap, of which an unknown share reached the interface (Van Elshocht et al., Journal of Vacuum Science and Technology B 27, 209, 2009). Measured with Y alone, in other stacks: −0.14 V for 0.1 nm of its oxide, and −0.22 V for 0.7 nm (Zheng et al., IEEE Transactions on Electron Devices, 2022).", "limits": "There is no silicon channel, gate metal or fixed charge, and the layer was put at the interface by hand. The potentials have no explicit long-range electrostatics. PET-MAD's energies favour large dipoles more than r²SCAN's do, so it probably exaggerates differences between layers. The slab's free faces can set its gap. The melt's height is fixed by an assumed volume for each oxide, which the added thickness mostly repeats.", "note": "This is one small glass. Its step scatters from glass to glass by 0.6 to 1.2 V, depending on the layer, so only the mean of many is a prediction. A state's shares are as our DFT code divides it among the atoms, and another division would give other shares.", "caution": "Some of these results are doubtful; see the notes after them.", "zero_of_the_shifts": "The blank only adds HfO₂ to HfO₂, which should shift nothing, yet its vacuum step lies 0.26 ± 0.05 V from that of the stack with no layer, for an unknown cause. So the zero of these shifts is unsure by about that much, and those from the blank were mostly more negative than the measured ones.", "threshold_shift_of_all_cells_V": {"mean": -0.301, "standard_error": 0.07, "cells": 128, "mean_from_the_stack_with_no_layer": -0.036}, "r2SCAN": {"vacuum_step_hafnia_less_silica_eV": -0.711, "slab_gap_eV": 4.52, "highest_filled_state_shares": {"O": 0.95, "Si": 0.0, "Hf": 0.05, "Dy": 0.0, "Y": 0.0}, "lowest_empty_state_shares": {"O": 0.41, "Si": 0.0, "Hf": 0.58, "Dy": 0.01, "Y": 0.0}, "threshold_shift_V": -0.985, "largest_force_left_eV_per_angstrom": 0.083, "dopants": {"Dy": {"effective_coordination_number": 5.6, "oxygen_bond_angstrom": 2.285, "share_of_its_oxygens_on_Si": 0.64, "share_of_its_oxygens_on_Hf": 0.55}, "Y": {"effective_coordination_number": 5.12, "oxygen_bond_angstrom": 2.264, "share_of_its_oxygens_on_Si": 0.55, "share_of_its_oxygens_on_Hf": 0.5}}, "Si_O_Si_bridges": 39, "oxygens_on_one_Si": 18, "O_O_bonds": 0}, "structure_from_the_learned_potentials": {"cell_angstrom": [10.5, 10.5, 29.0], "elements": "O O O O O Si Si O O O O O O O Si O O Si O O O Si Si Si Si O O Si O O O Si O Si O O O O O O O Si O O O Si O Si O O Si Si O O Si O Si O O Si Si O O O Si O Si O O Si O Si O O O O Hf Hf O Hf Hf O O O O O O O O Hf O O Hf Hf O Hf O Hf Hf O O O Hf O Hf Hf O Hf O Hf O O O O Hf O Hf Hf O Hf O Hf O Hf O O O O O O O O O O O O O O O Hf Hf Hf O O Dy Y O Dy O O Dy O O O O O Y O Dy Y O Y O O", "tags": "00010000110000011110000101110100111110010010011010111110110100111001111021121221221111122221212221111121122211212212122211121112221211222121211211111111111111111111", "positions_angstrom": [[8.595, 2.858, 5.123], [7.49, 2.323, 7.433], [4.572, 2.184, 7.717], [4.719, 4.54, 12.065], [8.938, 7.068, 8.374], [7.246, 3.088, 6.024], [4.482, 1.883, 6.128], [7.182, 4.684, 6.306], [7.776, 3.485, 11.913], [6.13, 3.274, 9.698], [0.291, 10.341, 7.787], [3.583, 8.041, 5.671], [9.866, 8.601, 6.081], [5.073, 6.066, 6.235], [10.054, 2.414, 5.725], [9.892, 6.291, 11.628], [0.368, 3.88, 10.936], [5.006, 2.164, 9.312], [4.19, 9.004, 10.32], [5.875, 2.416, 5.444], [7.478, 7.368, 6.273], [3.532, 6.531, 6.275], [8.811, 2.454, 8.355], [4.911, 10.192, 11.222], [6.568, 6.095, 6.81], [8.643, 3.702, 9.316], [2.328, 0.386, 9.726], [5.005, 4.098, 13.616], [2.935, 6.519, 7.796], [3.322, 5.011, 9.97], [10.207, 0.818, 5.387], [3.209, 9.513, 6.259], [10.097, 8.221, 14.967], [0.936, 8.702, 14.308], [5.022, 2.463, 13.662], [0.442, 0.822, 12.115], [9.095, 1.184, 9.3], [2.65, 5.409, 5.461], [6.499, 6.269, 8.431], [3.722, 1.342, 15.48], [4.184, 0.282, 5.883], [2.167, 3.931, 6.002], [0.984, 5.803, 9.429], [8.343, 9.506, 7.9], [10.048, 2.59, 7.335], [7.698, 6.756, 9.464], [1.914, 5.853, 12.045], [9.527, 10.202, 8.797], [7.518, 5.553, 10.555], [0.786, 3.398, 5.299], [3.527, 3.898, 11.169], [10.228, 9.899, 11.788], [10.056, 9.585, 10.191], [1.862, 8.268, 10.038], [0.584, 5.456, 10.989], [2.064, 4.099, 7.637], [2.787, 9.409, 9.405], [3.746, 10.475, 12.338], [1.741, 9.798, 5.663], [7.458, 3.907, 10.426], [8.673, 8.107, 7.105], [3.147, 9.31, 7.861], [2.542, 3.071, 12.194], [5.406, 0.781, 10.094], [7.504, 8.6, 12.002], [3.262, 2.797, 5.598], [2.335, 5.307, 8.707], [7.554, 8.042, 10.449], [7.538, 7.473, 13.178], [5.28, 1.76, 15.167], [8.739, 9.624, 12.35], [0.245, 10.005, 6.197], [3.943, 2.694, 23.81], [10.42, 2.718, 20.245], [8.193, 2.25, 19.061], [1.501, 2.693, 23.871], [9.612, 0.9, 19.686], [2.65, 4.442, 23.445], [9.15, 7.942, 21.856], [1.876, 5.501, 14.148], [0.062, 6.192, 22.346], [9.191, 9.697, 23.807], [5.162, 9.635, 20.253], [10.167, 6.056, 20.077], [1.578, 10.066, 14.909], [0.212, 4.485, 13.972], [10.144, 0.723, 17.77], [9.19, 2.697, 23.809], [6.749, 2.694, 23.864], [2.649, 0.942, 23.444], [6.43, 0.945, 22.046], [8.72, 5.488, 15.301], [7.896, 4.444, 23.438], [0.95, 5.924, 18.334], [1.501, 9.691, 23.87], [0.064, 2.694, 22.341], [9.153, 0.951, 21.853], [6.552, 9.267, 18.61], [10.308, 3.894, 15.899], [0.094, 9.64, 20.265], [3.094, 1.775, 18.093], [8.523, 2.966, 16.012], [2.65, 7.941, 23.447], [5.583, 3.043, 16.179], [8.989, 4.034, 19.545], [5.312, 6.195, 22.336], [6.426, 4.445, 22.047], [7.897, 7.943, 23.439], [10.499, 7.671, 18.044], [4.268, 0.96, 19.452], [3.902, 0.945, 21.859], [1.471, 5.347, 16.215], [6.75, 6.195, 23.862], [3.943, 9.697, 23.816], [6.081, 6.177, 18.442], [3.901, 7.948, 21.86], [9.414, 8.068, 19.656], [7.899, 0.945, 23.436], [1.178, 0.943, 22.055], [0.065, 9.692, 22.34], [5.039, 6.168, 20.243], [3.687, 4.585, 19.772], [4.73, 2.809, 20.175], [5.312, 2.694, 22.338], [6.149, 9.514, 12.018], [2.119, 4.193, 18.67], [1.258, 2.493, 15.876], [1.176, 4.445, 22.059], [1.503, 6.192, 23.877], [3.946, 6.195, 23.813], [7.565, 9.321, 16.89], [6.751, 9.695, 23.864], [2.494, 6.578, 19.497], [7.429, 4.675, 18.294], [9.148, 4.45, 21.854], [3.899, 4.448, 21.857], [9.191, 6.194, 23.818], [7.53, 7.433, 19.166], [1.178, 7.939, 22.058], [3.643, 8.201, 19.729], [5.312, 9.695, 22.341], [7.111, 4.506, 16.116], [6.522, 6.423, 16.475], [6.428, 7.945, 22.048], [2.718, 7.94, 11.861], [8.512, 5.279, 12.945], [6.375, 4.739, 14.15], [8.062, 7.737, 15.441], [0.776, 8.892, 12.617], [5.839, 0.647, 18.237], [2.525, 1.264, 13.627], [3.676, 2.638, 10.12], [4.965, 7.96, 18.234], [2.115, 7.525, 14.181], [3.656, 4.57, 14.495], [4.596, 4.831, 18.002], [7.772, 1.104, 16.977], [2.842, 9.842, 18.978], [3.218, 3.514, 16.756], [1.672, 0.47, 17.084], [10.063, 4.446, 17.896], [1.246, 2.026, 10.504], [6.478, 0.753, 15.249], [8.194, 9.892, 19.559]]}, "structure_after_r2SCAN": {"cell_angstrom": [10.5, 10.5, 29.0], "elements": "O O O O O Si Si O O O O O O O Si O O Si O O O Si Si Si Si O O Si O O O Si O Si O O O O O O O Si O O O Si O Si O O Si Si O O Si O Si O O Si Si O O O Si O Si O O Si O Si O O O O Hf Hf O Hf Hf O O O O O O O O Hf O O Hf Hf O Hf O Hf Hf O O O Hf O Hf Hf O Hf O Hf O O O O Hf O Hf Hf O Hf O Hf O Hf O O O O O O O O O O O O O O O Hf Hf Hf O O Dy Y O Dy O O Dy O O O O O Y O Dy Y O Y O O", "tags": "00010000110000011110000101110100111110010010011010111110110100111001111021121221221111122221212221111121122211212212122211121112221211222121211211111111111111111111", "positions_angstrom": [[8.595, 2.858, 5.123], [7.49, 2.323, 7.433], [4.572, 2.184, 7.717], [4.681, 4.488, 11.97], [8.938, 7.068, 8.374], [7.246, 3.088, 6.024], [4.482, 1.883, 6.128], [7.182, 4.684, 6.306], [7.777, 3.402, 11.83], [6.087, 3.273, 9.656], [0.291, 10.341, 7.787], [3.583, 8.041, 5.671], [9.866, 8.601, 6.081], [5.073, 6.066, 6.235], [10.054, 2.414, 5.725], [9.823, 6.319, 11.506], [0.309, 3.91, 10.838], [4.967, 2.154, 9.309], [4.155, 9.017, 10.28], [5.875, 2.416, 5.444], [7.478, 7.368, 6.273], [3.532, 6.531, 6.275], [8.811, 2.454, 8.355], [4.852, 10.188, 11.219], [6.568, 6.095, 6.81], [8.606, 3.727, 9.264], [2.26, 0.388, 9.719], [4.958, 4.004, 13.5], [2.935, 6.519, 7.796], [3.303, 5.005, 9.953], [10.207, 0.818, 5.387], [3.209, 9.513, 6.259], [10.04, 8.062, 14.806], [0.881, 8.585, 14.198], [4.923, 2.371, 13.489], [0.369, 0.796, 12.087], [9.115, 1.193, 9.308], [2.65, 5.409, 5.461], [6.499, 6.269, 8.431], [3.672, 1.203, 15.326], [4.184, 0.282, 5.883], [2.167, 3.931, 6.002], [0.961, 5.828, 9.35], [8.343, 9.506, 7.9], [10.048, 2.59, 7.335], [7.695, 6.743, 9.463], [1.85, 5.869, 11.936], [9.527, 10.202, 8.797], [7.473, 5.528, 10.543], [0.786, 3.398, 5.299], [3.458, 3.866, 11.12], [10.173, 9.865, 11.763], [10.022, 9.551, 10.172], [1.83, 8.266, 10.01], [0.53, 5.49, 10.894], [2.064, 4.099, 7.637], [2.744, 9.421, 9.391], [3.664, 10.424, 12.313], [1.741, 9.798, 5.663], [7.417, 3.886, 10.377], [8.673, 8.107, 7.105], [3.147, 9.31, 7.861], [2.437, 3.081, 12.135], [5.367, 0.788, 10.108], [7.446, 8.586, 11.965], [3.262, 2.797, 5.598], [2.335, 5.307, 8.707], [7.51, 8.04, 10.414], [7.467, 7.416, 13.09], [5.211, 1.613, 14.956], [8.684, 9.605, 12.326], [0.245, 10.005, 6.197], [3.801, 2.552, 23.524], [10.294, 2.57, 19.965], [8.086, 2.104, 18.758], [1.36, 2.551, 23.585], [9.49, 0.754, 19.404], [2.509, 4.3, 23.159], [9.009, 7.8, 21.57], [1.834, 5.406, 13.991], [-0.08, 6.05, 22.06], [9.05, 9.555, 23.52], [5.036, 9.491, 19.968], [10.047, 5.911, 19.803], [1.495, 9.959, 14.79], [0.15, 4.438, 13.755], [10.049, 0.587, 17.495], [9.049, 2.554, 23.523], [6.608, 2.552, 23.577], [2.508, 0.8, 23.158], [6.289, 0.803, 21.759], [8.691, 5.352, 15.164], [7.755, 4.302, 23.152], [0.826, 5.77, 18.068], [1.359, 9.548, 23.583], [-0.078, 2.552, 22.054], [9.012, 0.808, 21.567], [6.426, 9.14, 18.331], [10.235, 3.749, 15.643], [-0.03, 9.492, 19.972], [2.967, 1.652, 17.885], [8.476, 2.804, 15.731], [2.508, 7.799, 23.16], [5.541, 2.888, 15.972], [8.876, 3.886, 19.287], [5.17, 6.052, 22.05], [6.285, 4.303, 21.76], [7.756, 7.801, 23.152], [10.342, 7.503, 17.756], [4.174, 0.836, 19.193], [3.761, 0.803, 21.573], [1.388, 5.209, 16.014], [6.609, 6.053, 23.576], [3.802, 9.555, 23.53], [5.957, 6.05, 18.173], [3.76, 7.806, 21.573], [9.283, 7.924, 19.376], [7.758, 0.803, 23.15], [1.037, 0.801, 21.769], [-0.076, 9.55, 22.054], [4.9, 6.051, 19.965], [3.563, 4.453, 19.499], [4.634, 2.673, 19.901], [5.171, 2.552, 22.051], [6.091, 9.489, 11.99], [2.007, 4.039, 18.401], [1.233, 2.37, 15.512], [1.035, 4.303, 21.773], [1.361, 6.05, 23.591], [3.804, 6.052, 23.527], [7.467, 9.204, 16.642], [6.609, 9.553, 23.578], [2.379, 6.432, 19.206], [7.319, 4.547, 18.064], [9.006, 4.308, 21.568], [3.757, 4.306, 21.57], [9.05, 6.051, 23.532], [7.403, 7.305, 18.886], [1.037, 7.796, 21.771], [3.533, 8.048, 19.444], [5.17, 9.553, 22.054], [7.07, 4.347, 15.924], [6.426, 6.263, 16.229], [6.286, 7.803, 21.761], [2.721, 7.945, 11.821], [8.502, 5.207, 12.824], [6.348, 4.627, 13.988], [8.004, 7.589, 15.295], [0.737, 8.839, 12.527], [5.718, 0.513, 17.956], [2.36, 1.244, 13.571], [3.616, 2.617, 10.079], [4.846, 7.819, 17.944], [2.07, 7.432, 14.09], [3.626, 4.495, 14.379], [4.499, 4.672, 17.748], [7.691, 0.965, 16.707], [2.729, 9.683, 18.682], [3.148, 3.36, 16.526], [1.601, 0.282, 16.918], [9.96, 4.273, 17.639], [1.119, 2.02, 10.459], [6.417, 0.617, 14.965], [8.072, 9.758, 19.274]]}, "notes_on_the_results": {"known_limit": "Where our DFT code holds a lanthanide's 4f shell in the core, it uses pslibrary's PAW files with an added f projector. That projector was set by agreement with VASP, so a repeat in VASP isn't wholly independent. "}, "run_times": ["melt and quench of 2 cells with the learned potential PET-MAD, 64 runs (164 atoms): 2,441 to 5,552 s each on 4 vCPUs (AMD EPYC, Intel Xeon).", "r²SCAN relaxation in our DFT code, 128 runs (164 atoms): 108 to 2,228 s each on 16 vCPUs (AMD EPYC, Intel Xeon).", "HSE06 single point in our DFT code, 4 runs (164 atoms): 458 to 1,429 s each on 16 vCPUs (AMD EPYC, Intel Xeon)."]}